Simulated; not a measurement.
{"series": "Trapped holes in amorphous In–Ga–Zn oxides with In:Ga = 1:1", "what_changes": "Zn's share of the cations, and the rate of cooling where the members' names differ in it", "about": "These values are gathered from the members' own records, and the series may have further members that aren't given here. A pair of members is compared in the methods that have both. The methods disagree on it if two put it in opposite orders, each by more than any stated margin, and it's otherwise too close to tell if one is within that margin. Signs are counted likewise. A percentage is null where the mean size is within the margin. Agreement between methods doesn't show that they're right.", "quantities": [{"quantity": "the mean over sites of the level (+2/0) from the conduction edge, in eV", "methods_and_checks": ["Plane-wave PAW DFT in our DFT code, in periodic amorphous cells of about 72 metal atoms that a learned potential quenched and r²SCAN relaxed. r²SCAN found the structures, and the hybrids are single points there. DD-PBE0 has 1/ε∞ of exact exchange, and HISS is a double range-separated hybrid. Each site is an O that was chosen for having the largest share of its cell's highest filled level in r²SCAN. \"HSE06, relaxed\" is no single point, but has each structure converged again in HSE06. At each charge DFT relaxed starting structures about the site. Where a first round of those gave a form of the wanted sort, with an even number of electrons, a learned potential proposed more. The lowest form of that sort was taken, which needn't be the lowest in the cell. Where hops were searched, it then settled, step by step, into any lower minimum that it reaches with its charge kept, either over less than 0.2 eV or, if that minimum is no hop away, by a way no higher than its lowest hop. The film wasn't annealed about it. No atom comes or goes, and charge 0 is the perfect film. At +2 two O are bonded, as a peroxide. The first starts lay within about 3.5 Å of the chosen O, and were followed wherever they relaxed to. At +1 one hole is trapped, within 4.2 Å of the chosen O, and may lie on other atoms. A single hole counts as trapped if two atoms have at least 0.45 of its spin in r²SCAN, by Hirshfeld's moments. r²SCAN tends to spread a hole, and to distort the film too little about it. It may find none where a hybrid would, and the hybrids' single points may bind one too weakly. That, or a missed form, would make the correlation energy U too low. So a hole was also relaxed in HSE06 directly, with the metals pushed back from one O near the defect, and the spin set there. It began from r²SCAN's lowest minimum, or from the form with no hole, and r²SCAN's starts may include its result. In \"HSE06, relaxed\", levels and comparisons between sites take the lower of the two forms, unless that hole went over 4.2 Å away. Where it's over 0.1 eV the lower, those comparisons leave out the other methods' values that involve this charge, as a film's means always do. They leave out those values in every method where HSE06's hole didn't stay at the defect, and r²SCAN's lies over 0.2 eV above one that spread or went elsewhere. A formation energy has the Fermi level at the same method's conduction edge and has Kumagai and Oba's correction for a charge's images. A level (q/q′) is the Fermi level at which those charges' lowest forms tie. Unless they say otherwise, levels are counted from the same method's conduction edge in the perfect cell, with its atoms at rest, so a positive one is in the band. The valence edge is that cell's highest filled level, and a level under it means that the holes would rather be in the band. Two charges' forms may lie at different places, and what is calculated from both then includes the energy of that move. A site that has no such form, as one that traps nothing, has no value. Two sites that lead to one form count once. The methods share their sites, so they can agree on a difference that is only the sites' scatter. At 30 sites of ten such defects in three compositions, r²SCAN's search was repeated with up to twice the starts and other random shakes. Of their 55 forms, 51 kept their energy within 0.05 eV. The other four differed by 0.3 to 0.5 eV (20 to 35% of r²SCAN's mean gap), two each way, so a search can miss a lower form. In cells four times as large, relaxed again in r²SCAN at the lower cutoff and with no new search, 55 formation energies moved by 0.13 eV, and 39 levels by 0.12 (root mean squares; both about 9% of that gap). Those of charged added O, of two holes and of two trapped electrons moved by up to 0.5. One lone hole spread further there. At the same structures, 16 r²SCAN levels differed in VASP by 0.04 eV, and 47 formation energies by 0.08 (root mean squares; 3 and 6% of that gap). From each method's conduction edge, 27 two-electron levels of added O, and of N, F or Cl in an O's place, lay on average 0.60 eV higher in r²SCAN than in the RPA with G₀W₀'s edge, and 0.42 higher in HSE06 (20 and 14% of G₀W₀'s gap). DD-PBE0's and HISS's differed from the RPA's by 2 and 4% of it (root mean squares). No energy or level of this defect in an amorphous film was compared with a measurement, so those and their trends with composition are unchecked. We found no sound measured energy of a peroxide of In, Ga or Zn. In crystals, the enthalpies of making Li₂O₂, SrO₂ and BaO₂ from their metals' oxides and O₂ were compared with measured ones, at 298 K and with r²SCAN's harmonic modes. HSE06's were too high by 0.29 eV for each added O (a root mean square; 49% of their size), which misses our bar of 0.2 eV, DD-PBE0's by 49%, HISS's by 41% and r²SCAN's by 27%. HSE06's changes between metals were off by 17% of the measured changes, within our bar of 50%. In crystalline β-Ga₂O₃ a spin resonance is put down to a hole that traps itself on one O, though that is disputed. r²SCAN's search found none there, which is a miss. HSE06's direct relaxation was added after that, and so doesn't count, but traps one, with its level 0.14 eV (3% of the gap) over the valence edge. HSE06's gap of amorphous InGaZnO₄ is 21% under measured ones, and DD-PBE0's and HISS's are 8 to 9% over."], "members": [{"member": "In:Ga:Zn = 1:1:0, cooled at 10 K/ps", "note": "Over 8 of 8 sites, with a standard error of about 0.09.", "r²SCAN": -1.42, "HSE06": -1.6, "DD-PBE0": -2.01, "HISS": -2.08, "HSE06, relaxed": -1.63}, {"member": "In:Ga:Zn = 1:1:1, cooled at 10 K/ps", "note": "Over 8 of 8 sites, with a standard error of about 0.06.", "r²SCAN": -1.5, "HSE06": -1.69, "DD-PBE0": -2.1, "HISS": -2.15, "HSE06, relaxed": -1.71}, {"member": "In:Ga:Zn = 1:1:2, cooled at 30 K/ps", "note": "Over 8 of 8 sites, with a standard error of about 0.04.", "r²SCAN": -1.59, "HSE06": -1.81, "DD-PBE0": -2.24, "HISS": -2.28, "HSE06, relaxed": -1.83}, {"member": "In:Ga:Zn = 1:1:4, cooled at 10 K/ps", "note": "Over 6 of 6 sites, with a standard error of about 0.10.", "r²SCAN": -1.51, "HSE06": -1.7, "DD-PBE0": -2.1, "HISS": -2.13, "HSE06, relaxed": -1.71}], "agreement": {"margin": 0.14, "all methods": {"on_each_member's_sign": {"agree": 4, "disagree": 0}, "on_each_pair's_order": {"agree": 1, "disagree": 0, "too_close_to_tell": 5}}, "HSE06 against r²SCAN": {"on_each_member's_sign": {"agree": 4, "disagree": 0}, "on_each_pair's_order": {"agree": 1, "disagree": 0, "too_close_to_tell": 5}, "mean_difference": -0.195, "mean_absolute_difference_as_percent_of_the_mean_size": 13.0, "mean_absolute_difference_in_changes_between_members_as_percent_of_their_mean_size": null}, "DD-PBE0 against r²SCAN": {"on_each_member's_sign": {"agree": 4, "disagree": 0}, "on_each_pair's_order": {"agree": 1, "disagree": 0, "too_close_to_tell": 5}, "mean_difference": -0.608, "mean_absolute_difference_as_percent_of_the_mean_size": 40.4, "mean_absolute_difference_in_changes_between_members_as_percent_of_their_mean_size": null}, "HISS against r²SCAN": {"on_each_member's_sign": {"agree": 4, "disagree": 0}, "on_each_pair's_order": {"agree": 1, "disagree": 0, "too_close_to_tell": 5}, "mean_difference": -0.655, "mean_absolute_difference_as_percent_of_the_mean_size": 43.5, "mean_absolute_difference_in_changes_between_members_as_percent_of_their_mean_size": null}, "HSE06, relaxed against r²SCAN": {"on_each_member's_sign": {"agree": 4, "disagree": 0}, "on_each_pair's_order": {"agree": 1, "disagree": 0, "too_close_to_tell": 5}, "mean_difference": -0.215, "mean_absolute_difference_as_percent_of_the_mean_size": 14.3, "mean_absolute_difference_in_changes_between_members_as_percent_of_their_mean_size": null}}}, {"quantity": "the mean over sites of the level (+2/+1) from the conduction edge, in eV", "methods_and_checks": ["Plane-wave PAW DFT in our DFT code, in periodic amorphous cells of about 72 metal atoms that a learned potential quenched and r²SCAN relaxed. r²SCAN found the structures, and the hybrids are single points there. DD-PBE0 has 1/ε∞ of exact exchange, and HISS is a double range-separated hybrid. Each site is an O that was chosen for having the largest share of its cell's highest filled level in r²SCAN. \"HSE06, relaxed\" is no single point, but has each structure converged again in HSE06. At each charge DFT relaxed starting structures about the site. Where a first round of those gave a form of the wanted sort, with an even number of electrons, a learned potential proposed more. The lowest form of that sort was taken, which needn't be the lowest in the cell. Where hops were searched, it then settled, step by step, into any lower minimum that it reaches with its charge kept, either over less than 0.2 eV or, if that minimum is no hop away, by a way no higher than its lowest hop. The film wasn't annealed about it. No atom comes or goes, and charge 0 is the perfect film. At +2 two O are bonded, as a peroxide. The first starts lay within about 3.5 Å of the chosen O, and were followed wherever they relaxed to. At +1 one hole is trapped, within 4.2 Å of the chosen O, and may lie on other atoms. A single hole counts as trapped if two atoms have at least 0.45 of its spin in r²SCAN, by Hirshfeld's moments. r²SCAN tends to spread a hole, and to distort the film too little about it. It may find none where a hybrid would, and the hybrids' single points may bind one too weakly. That, or a missed form, would make the correlation energy U too low. So a hole was also relaxed in HSE06 directly, with the metals pushed back from one O near the defect, and the spin set there. It began from r²SCAN's lowest minimum, or from the form with no hole, and r²SCAN's starts may include its result. In \"HSE06, relaxed\", levels and comparisons between sites take the lower of the two forms, unless that hole went over 4.2 Å away. Where it's over 0.1 eV the lower, those comparisons leave out the other methods' values that involve this charge, as a film's means always do. They leave out those values in every method where HSE06's hole didn't stay at the defect, and r²SCAN's lies over 0.2 eV above one that spread or went elsewhere. A formation energy has the Fermi level at the same method's conduction edge and has Kumagai and Oba's correction for a charge's images. A level (q/q′) is the Fermi level at which those charges' lowest forms tie. Unless they say otherwise, levels are counted from the same method's conduction edge in the perfect cell, with its atoms at rest, so a positive one is in the band. The valence edge is that cell's highest filled level, and a level under it means that the holes would rather be in the band. Two charges' forms may lie at different places, and what is calculated from both then includes the energy of that move. A site that has no such form, as one that traps nothing, has no value. Two sites that lead to one form count once. The methods share their sites, so they can agree on a difference that is only the sites' scatter. At 30 sites of ten such defects in three compositions, r²SCAN's search was repeated with up to twice the starts and other random shakes. Of their 55 forms, 51 kept their energy within 0.05 eV. The other four differed by 0.3 to 0.5 eV (20 to 35% of r²SCAN's mean gap), two each way, so a search can miss a lower form. In cells four times as large, relaxed again in r²SCAN at the lower cutoff and with no new search, 55 formation energies moved by 0.13 eV, and 39 levels by 0.12 (root mean squares; both about 9% of that gap). Those of charged added O, of two holes and of two trapped electrons moved by up to 0.5. One lone hole spread further there. At the same structures, 16 r²SCAN levels differed in VASP by 0.04 eV, and 47 formation energies by 0.08 (root mean squares; 3 and 6% of that gap). From each method's conduction edge, 27 two-electron levels of added O, and of N, F or Cl in an O's place, lay on average 0.60 eV higher in r²SCAN than in the RPA with G₀W₀'s edge, and 0.42 higher in HSE06 (20 and 14% of G₀W₀'s gap). DD-PBE0's and HISS's differed from the RPA's by 2 and 4% of it (root mean squares). No energy or level of this defect in an amorphous film was compared with a measurement, so those and their trends with composition are unchecked. We found no sound measured energy of a peroxide of In, Ga or Zn. In crystals, the enthalpies of making Li₂O₂, SrO₂ and BaO₂ from their metals' oxides and O₂ were compared with measured ones, at 298 K and with r²SCAN's harmonic modes. HSE06's were too high by 0.29 eV for each added O (a root mean square; 49% of their size), which misses our bar of 0.2 eV, DD-PBE0's by 49%, HISS's by 41% and r²SCAN's by 27%. HSE06's changes between metals were off by 17% of the measured changes, within our bar of 50%. In crystalline β-Ga₂O₃ a spin resonance is put down to a hole that traps itself on one O, though that is disputed. r²SCAN's search found none there, which is a miss. HSE06's direct relaxation was added after that, and so doesn't count, but traps one, with its level 0.14 eV (3% of the gap) over the valence edge. HSE06's gap of amorphous InGaZnO₄ is 21% under measured ones, and DD-PBE0's and HISS's are 8 to 9% over."], "members": [{"member": "In:Ga:Zn = 1:1:0, cooled at 10 K/ps", "note": "Over 8 of 8 sites, with a standard error of about 0.14.", "HSE06, relaxed": -1.37}, {"member": "In:Ga:Zn = 1:1:1, cooled at 10 K/ps", "note": "Over 8 of 8 sites, with a standard error of about 0.07.", "HSE06, relaxed": -1.4}, {"member": "In:Ga:Zn = 1:1:2, cooled at 30 K/ps", "note": "Over 8 of 8 sites, with a standard error of about 0.07.", "HSE06, relaxed": -1.68}, {"member": "In:Ga:Zn = 1:1:4, cooled at 10 K/ps", "note": "Over 6 of 6 sites, with a standard error of about 0.16.", "HSE06, relaxed": -1.41}]}, {"quantity": "the mean over sites of the level (+1/0) from the conduction edge, in eV", "methods_and_checks": ["Plane-wave PAW DFT in our DFT code, in periodic amorphous cells of about 72 metal atoms that a learned potential quenched and r²SCAN relaxed. r²SCAN found the structures, and the hybrids are single points there. DD-PBE0 has 1/ε∞ of exact exchange, and HISS is a double range-separated hybrid. Each site is an O that was chosen for having the largest share of its cell's highest filled level in r²SCAN. \"HSE06, relaxed\" is no single point, but has each structure converged again in HSE06. At each charge DFT relaxed starting structures about the site. Where a first round of those gave a form of the wanted sort, with an even number of electrons, a learned potential proposed more. The lowest form of that sort was taken, which needn't be the lowest in the cell. Where hops were searched, it then settled, step by step, into any lower minimum that it reaches with its charge kept, either over less than 0.2 eV or, if that minimum is no hop away, by a way no higher than its lowest hop. The film wasn't annealed about it. No atom comes or goes, and charge 0 is the perfect film. At +2 two O are bonded, as a peroxide. The first starts lay within about 3.5 Å of the chosen O, and were followed wherever they relaxed to. At +1 one hole is trapped, within 4.2 Å of the chosen O, and may lie on other atoms. A single hole counts as trapped if two atoms have at least 0.45 of its spin in r²SCAN, by Hirshfeld's moments. r²SCAN tends to spread a hole, and to distort the film too little about it. It may find none where a hybrid would, and the hybrids' single points may bind one too weakly. That, or a missed form, would make the correlation energy U too low. So a hole was also relaxed in HSE06 directly, with the metals pushed back from one O near the defect, and the spin set there. It began from r²SCAN's lowest minimum, or from the form with no hole, and r²SCAN's starts may include its result. In \"HSE06, relaxed\", levels and comparisons between sites take the lower of the two forms, unless that hole went over 4.2 Å away. Where it's over 0.1 eV the lower, those comparisons leave out the other methods' values that involve this charge, as a film's means always do. They leave out those values in every method where HSE06's hole didn't stay at the defect, and r²SCAN's lies over 0.2 eV above one that spread or went elsewhere. A formation energy has the Fermi level at the same method's conduction edge and has Kumagai and Oba's correction for a charge's images. A level (q/q′) is the Fermi level at which those charges' lowest forms tie. Unless they say otherwise, levels are counted from the same method's conduction edge in the perfect cell, with its atoms at rest, so a positive one is in the band. The valence edge is that cell's highest filled level, and a level under it means that the holes would rather be in the band. Two charges' forms may lie at different places, and what is calculated from both then includes the energy of that move. A site that has no such form, as one that traps nothing, has no value. Two sites that lead to one form count once. The methods share their sites, so they can agree on a difference that is only the sites' scatter. At 30 sites of ten such defects in three compositions, r²SCAN's search was repeated with up to twice the starts and other random shakes. Of their 55 forms, 51 kept their energy within 0.05 eV. The other four differed by 0.3 to 0.5 eV (20 to 35% of r²SCAN's mean gap), two each way, so a search can miss a lower form. In cells four times as large, relaxed again in r²SCAN at the lower cutoff and with no new search, 55 formation energies moved by 0.13 eV, and 39 levels by 0.12 (root mean squares; both about 9% of that gap). Those of charged added O, of two holes and of two trapped electrons moved by up to 0.5. One lone hole spread further there. At the same structures, 16 r²SCAN levels differed in VASP by 0.04 eV, and 47 formation energies by 0.08 (root mean squares; 3 and 6% of that gap). From each method's conduction edge, 27 two-electron levels of added O, and of N, F or Cl in an O's place, lay on average 0.60 eV higher in r²SCAN than in the RPA with G₀W₀'s edge, and 0.42 higher in HSE06 (20 and 14% of G₀W₀'s gap). DD-PBE0's and HISS's differed from the RPA's by 2 and 4% of it (root mean squares). No energy or level of this defect in an amorphous film was compared with a measurement, so those and their trends with composition are unchecked. We found no sound measured energy of a peroxide of In, Ga or Zn. In crystals, the enthalpies of making Li₂O₂, SrO₂ and BaO₂ from their metals' oxides and O₂ were compared with measured ones, at 298 K and with r²SCAN's harmonic modes. HSE06's were too high by 0.29 eV for each added O (a root mean square; 49% of their size), which misses our bar of 0.2 eV, DD-PBE0's by 49%, HISS's by 41% and r²SCAN's by 27%. HSE06's changes between metals were off by 17% of the measured changes, within our bar of 50%. In crystalline β-Ga₂O₃ a spin resonance is put down to a hole that traps itself on one O, though that is disputed. r²SCAN's search found none there, which is a miss. HSE06's direct relaxation was added after that, and so doesn't count, but traps one, with its level 0.14 eV (3% of the gap) over the valence edge. HSE06's gap of amorphous InGaZnO₄ is 21% under measured ones, and DD-PBE0's and HISS's are 8 to 9% over."], "members": [{"member": "In:Ga:Zn = 1:1:0, cooled at 10 K/ps", "note": "Over 8 of 8 sites, with a standard error of about 0.07.", "HSE06, relaxed": -1.89}, {"member": "In:Ga:Zn = 1:1:1, cooled at 10 K/ps", "note": "Over 8 of 8 sites, with a standard error of about 0.07.", "HSE06, relaxed": -2.02}, {"member": "In:Ga:Zn = 1:1:2, cooled at 30 K/ps", "note": "Over 8 of 8 sites, with a standard error of about 0.05.", "HSE06, relaxed": -1.98}, {"member": "In:Ga:Zn = 1:1:4, cooled at 10 K/ps", "note": "Over 6 of 6 sites, with a standard error of about 0.05.", "HSE06, relaxed": -2.02}]}, {"quantity": "the mean over sites of the level (+2/0) over the valence edge, in eV", "methods_and_checks": ["Plane-wave PAW DFT in our DFT code, in periodic amorphous cells of about 72 metal atoms that a learned potential quenched and r²SCAN relaxed. r²SCAN found the structures, and the hybrids are single points there. DD-PBE0 has 1/ε∞ of exact exchange, and HISS is a double range-separated hybrid. Each site is an O that was chosen for having the largest share of its cell's highest filled level in r²SCAN. \"HSE06, relaxed\" is no single point, but has each structure converged again in HSE06. At each charge DFT relaxed starting structures about the site. Where a first round of those gave a form of the wanted sort, with an even number of electrons, a learned potential proposed more. The lowest form of that sort was taken, which needn't be the lowest in the cell. Where hops were searched, it then settled, step by step, into any lower minimum that it reaches with its charge kept, either over less than 0.2 eV or, if that minimum is no hop away, by a way no higher than its lowest hop. The film wasn't annealed about it. No atom comes or goes, and charge 0 is the perfect film. At +2 two O are bonded, as a peroxide. The first starts lay within about 3.5 Å of the chosen O, and were followed wherever they relaxed to. At +1 one hole is trapped, within 4.2 Å of the chosen O, and may lie on other atoms. A single hole counts as trapped if two atoms have at least 0.45 of its spin in r²SCAN, by Hirshfeld's moments. r²SCAN tends to spread a hole, and to distort the film too little about it. It may find none where a hybrid would, and the hybrids' single points may bind one too weakly. That, or a missed form, would make the correlation energy U too low. So a hole was also relaxed in HSE06 directly, with the metals pushed back from one O near the defect, and the spin set there. It began from r²SCAN's lowest minimum, or from the form with no hole, and r²SCAN's starts may include its result. In \"HSE06, relaxed\", levels and comparisons between sites take the lower of the two forms, unless that hole went over 4.2 Å away. Where it's over 0.1 eV the lower, those comparisons leave out the other methods' values that involve this charge, as a film's means always do. They leave out those values in every method where HSE06's hole didn't stay at the defect, and r²SCAN's lies over 0.2 eV above one that spread or went elsewhere. A formation energy has the Fermi level at the same method's conduction edge and has Kumagai and Oba's correction for a charge's images. A level (q/q′) is the Fermi level at which those charges' lowest forms tie. Unless they say otherwise, levels are counted from the same method's conduction edge in the perfect cell, with its atoms at rest, so a positive one is in the band. The valence edge is that cell's highest filled level, and a level under it means that the holes would rather be in the band. Two charges' forms may lie at different places, and what is calculated from both then includes the energy of that move. A site that has no such form, as one that traps nothing, has no value. Two sites that lead to one form count once. The methods share their sites, so they can agree on a difference that is only the sites' scatter. At 30 sites of ten such defects in three compositions, r²SCAN's search was repeated with up to twice the starts and other random shakes. Of their 55 forms, 51 kept their energy within 0.05 eV. The other four differed by 0.3 to 0.5 eV (20 to 35% of r²SCAN's mean gap), two each way, so a search can miss a lower form. In cells four times as large, relaxed again in r²SCAN at the lower cutoff and with no new search, 55 formation energies moved by 0.13 eV, and 39 levels by 0.12 (root mean squares; both about 9% of that gap). Those of charged added O, of two holes and of two trapped electrons moved by up to 0.5. One lone hole spread further there. At the same structures, 16 r²SCAN levels differed in VASP by 0.04 eV, and 47 formation energies by 0.08 (root mean squares; 3 and 6% of that gap). From each method's conduction edge, 27 two-electron levels of added O, and of N, F or Cl in an O's place, lay on average 0.60 eV higher in r²SCAN than in the RPA with G₀W₀'s edge, and 0.42 higher in HSE06 (20 and 14% of G₀W₀'s gap). DD-PBE0's and HISS's differed from the RPA's by 2 and 4% of it (root mean squares). No energy or level of this defect in an amorphous film was compared with a measurement, so those and their trends with composition are unchecked. We found no sound measured energy of a peroxide of In, Ga or Zn. In crystals, the enthalpies of making Li₂O₂, SrO₂ and BaO₂ from their metals' oxides and O₂ were compared with measured ones, at 298 K and with r²SCAN's harmonic modes. HSE06's were too high by 0.29 eV for each added O (a root mean square; 49% of their size), which misses our bar of 0.2 eV, DD-PBE0's by 49%, HISS's by 41% and r²SCAN's by 27%. HSE06's changes between metals were off by 17% of the measured changes, within our bar of 50%. In crystalline β-Ga₂O₃ a spin resonance is put down to a hole that traps itself on one O, though that is disputed. r²SCAN's search found none there, which is a miss. HSE06's direct relaxation was added after that, and so doesn't count, but traps one, with its level 0.14 eV (3% of the gap) over the valence edge. HSE06's gap of amorphous InGaZnO₄ is 21% under measured ones, and DD-PBE0's and HISS's are 8 to 9% over."], "members": [{"member": "In:Ga:Zn = 1:1:0, cooled at 10 K/ps", "note": "Over 8 of 8 sites, with a standard error of about 0.07.", "r²SCAN": 0.2, "HSE06": 1.06, "DD-PBE0": 1.58, "HISS": 1.54, "HSE06, relaxed": 1.08}, {"member": "In:Ga:Zn = 1:1:1, cooled at 10 K/ps", "note": "Over 8 of 8 sites, with a standard error of about 0.06.", "r²SCAN": -0.13, "HSE06": 0.8, "DD-PBE0": 1.33, "HISS": 1.24, "HSE06, relaxed": 0.83}, {"member": "In:Ga:Zn = 1:1:2, cooled at 30 K/ps", "note": "Over 8 of 8 sites, with a standard error of about 0.05.", "r²SCAN": -0.23, "HSE06": 0.69, "DD-PBE0": 1.24, "HISS": 1.12, "HSE06, relaxed": 0.71}, {"member": "In:Ga:Zn = 1:1:4, cooled at 10 K/ps", "note": "Over 6 of 6 sites, with a standard error of about 0.09.", "r²SCAN": -0.27, "HSE06": 0.69, "DD-PBE0": 1.2, "HISS": 1.16, "HSE06, relaxed": 0.72}], "agreement": {"margin": 0.13, "all methods": {"on_each_member's_sign": {"agree": 1, "disagree": 2, "too_close_to_tell": 1}, "on_each_pair's_order": {"agree": 3, "disagree": 0, "too_close_to_tell": 3}}, "HSE06 against r²SCAN": {"on_each_member's_sign": {"agree": 1, "disagree": 2, "too_close_to_tell": 1}, "on_each_pair's_order": {"agree": 3, "disagree": 0, "too_close_to_tell": 3}, "mean_difference": 0.917, "mean_absolute_difference_as_percent_of_the_mean_size": 442.2, "mean_absolute_difference_in_changes_between_members_as_percent_of_their_mean_size": 20.5}, "DD-PBE0 against r²SCAN": {"on_each_member's_sign": {"agree": 1, "disagree": 2, "too_close_to_tell": 1}, "on_each_pair's_order": {"agree": 3, "disagree": 0, "too_close_to_tell": 3}, "mean_difference": 1.45, "mean_absolute_difference_as_percent_of_the_mean_size": 696.4, "mean_absolute_difference_in_changes_between_members_as_percent_of_their_mean_size": 18.5}, "HISS against r²SCAN": {"on_each_member's_sign": {"agree": 1, "disagree": 2, "too_close_to_tell": 1}, "on_each_pair's_order": {"agree": 3, "disagree": 0, "too_close_to_tell": 3}, "mean_difference": 1.37, "mean_absolute_difference_as_percent_of_the_mean_size": 661.4, "mean_absolute_difference_in_changes_between_members_as_percent_of_their_mean_size": 19.2}, "HSE06, relaxed against r²SCAN": {"on_each_member's_sign": {"agree": 1, "disagree": 2, "too_close_to_tell": 1}, "on_each_pair's_order": {"agree": 3, "disagree": 0, "too_close_to_tell": 3}, "mean_difference": 0.943, "mean_absolute_difference_as_percent_of_the_mean_size": 454.2, "mean_absolute_difference_in_changes_between_members_as_percent_of_their_mean_size": 23.2}}}, {"quantity": "the mean over sites of the level (+2/+1) over the valence edge, in eV", "methods_and_checks": ["Plane-wave PAW DFT in our DFT code, in periodic amorphous cells of about 72 metal atoms that a learned potential quenched and r²SCAN relaxed. r²SCAN found the structures, and the hybrids are single points there. DD-PBE0 has 1/ε∞ of exact exchange, and HISS is a double range-separated hybrid. Each site is an O that was chosen for having the largest share of its cell's highest filled level in r²SCAN. \"HSE06, relaxed\" is no single point, but has each structure converged again in HSE06. At each charge DFT relaxed starting structures about the site. Where a first round of those gave a form of the wanted sort, with an even number of electrons, a learned potential proposed more. The lowest form of that sort was taken, which needn't be the lowest in the cell. Where hops were searched, it then settled, step by step, into any lower minimum that it reaches with its charge kept, either over less than 0.2 eV or, if that minimum is no hop away, by a way no higher than its lowest hop. The film wasn't annealed about it. No atom comes or goes, and charge 0 is the perfect film. At +2 two O are bonded, as a peroxide. The first starts lay within about 3.5 Å of the chosen O, and were followed wherever they relaxed to. At +1 one hole is trapped, within 4.2 Å of the chosen O, and may lie on other atoms. A single hole counts as trapped if two atoms have at least 0.45 of its spin in r²SCAN, by Hirshfeld's moments. r²SCAN tends to spread a hole, and to distort the film too little about it. It may find none where a hybrid would, and the hybrids' single points may bind one too weakly. That, or a missed form, would make the correlation energy U too low. So a hole was also relaxed in HSE06 directly, with the metals pushed back from one O near the defect, and the spin set there. It began from r²SCAN's lowest minimum, or from the form with no hole, and r²SCAN's starts may include its result. In \"HSE06, relaxed\", levels and comparisons between sites take the lower of the two forms, unless that hole went over 4.2 Å away. Where it's over 0.1 eV the lower, those comparisons leave out the other methods' values that involve this charge, as a film's means always do. They leave out those values in every method where HSE06's hole didn't stay at the defect, and r²SCAN's lies over 0.2 eV above one that spread or went elsewhere. A formation energy has the Fermi level at the same method's conduction edge and has Kumagai and Oba's correction for a charge's images. A level (q/q′) is the Fermi level at which those charges' lowest forms tie. Unless they say otherwise, levels are counted from the same method's conduction edge in the perfect cell, with its atoms at rest, so a positive one is in the band. The valence edge is that cell's highest filled level, and a level under it means that the holes would rather be in the band. Two charges' forms may lie at different places, and what is calculated from both then includes the energy of that move. A site that has no such form, as one that traps nothing, has no value. Two sites that lead to one form count once. The methods share their sites, so they can agree on a difference that is only the sites' scatter. At 30 sites of ten such defects in three compositions, r²SCAN's search was repeated with up to twice the starts and other random shakes. Of their 55 forms, 51 kept their energy within 0.05 eV. The other four differed by 0.3 to 0.5 eV (20 to 35% of r²SCAN's mean gap), two each way, so a search can miss a lower form. In cells four times as large, relaxed again in r²SCAN at the lower cutoff and with no new search, 55 formation energies moved by 0.13 eV, and 39 levels by 0.12 (root mean squares; both about 9% of that gap). Those of charged added O, of two holes and of two trapped electrons moved by up to 0.5. One lone hole spread further there. At the same structures, 16 r²SCAN levels differed in VASP by 0.04 eV, and 47 formation energies by 0.08 (root mean squares; 3 and 6% of that gap). From each method's conduction edge, 27 two-electron levels of added O, and of N, F or Cl in an O's place, lay on average 0.60 eV higher in r²SCAN than in the RPA with G₀W₀'s edge, and 0.42 higher in HSE06 (20 and 14% of G₀W₀'s gap). DD-PBE0's and HISS's differed from the RPA's by 2 and 4% of it (root mean squares). No energy or level of this defect in an amorphous film was compared with a measurement, so those and their trends with composition are unchecked. We found no sound measured energy of a peroxide of In, Ga or Zn. In crystals, the enthalpies of making Li₂O₂, SrO₂ and BaO₂ from their metals' oxides and O₂ were compared with measured ones, at 298 K and with r²SCAN's harmonic modes. HSE06's were too high by 0.29 eV for each added O (a root mean square; 49% of their size), which misses our bar of 0.2 eV, DD-PBE0's by 49%, HISS's by 41% and r²SCAN's by 27%. HSE06's changes between metals were off by 17% of the measured changes, within our bar of 50%. In crystalline β-Ga₂O₃ a spin resonance is put down to a hole that traps itself on one O, though that is disputed. r²SCAN's search found none there, which is a miss. HSE06's direct relaxation was added after that, and so doesn't count, but traps one, with its level 0.14 eV (3% of the gap) over the valence edge. HSE06's gap of amorphous InGaZnO₄ is 21% under measured ones, and DD-PBE0's and HISS's are 8 to 9% over."], "members": [{"member": "In:Ga:Zn = 1:1:0, cooled at 10 K/ps", "note": "Over 8 of 8 sites, with a standard error of about 0.12.", "HSE06, relaxed": 1.34}, {"member": "In:Ga:Zn = 1:1:1, cooled at 10 K/ps", "note": "Over 8 of 8 sites, with a standard error of about 0.08.", "HSE06, relaxed": 1.14}, {"member": "In:Ga:Zn = 1:1:2, cooled at 30 K/ps", "note": "Over 8 of 8 sites, with a standard error of about 0.08.", "HSE06, relaxed": 0.87}, {"member": "In:Ga:Zn = 1:1:4, cooled at 10 K/ps", "note": "Over 6 of 6 sites, with a standard error of about 0.15.", "HSE06, relaxed": 1.02}]}, {"quantity": "the mean over sites of the level (+1/0) over the valence edge, in eV", "methods_and_checks": ["Plane-wave PAW DFT in our DFT code, in periodic amorphous cells of about 72 metal atoms that a learned potential quenched and r²SCAN relaxed. r²SCAN found the structures, and the hybrids are single points there. DD-PBE0 has 1/ε∞ of exact exchange, and HISS is a double range-separated hybrid. Each site is an O that was chosen for having the largest share of its cell's highest filled level in r²SCAN. \"HSE06, relaxed\" is no single point, but has each structure converged again in HSE06. At each charge DFT relaxed starting structures about the site. Where a first round of those gave a form of the wanted sort, with an even number of electrons, a learned potential proposed more. The lowest form of that sort was taken, which needn't be the lowest in the cell. Where hops were searched, it then settled, step by step, into any lower minimum that it reaches with its charge kept, either over less than 0.2 eV or, if that minimum is no hop away, by a way no higher than its lowest hop. The film wasn't annealed about it. No atom comes or goes, and charge 0 is the perfect film. At +2 two O are bonded, as a peroxide. The first starts lay within about 3.5 Å of the chosen O, and were followed wherever they relaxed to. At +1 one hole is trapped, within 4.2 Å of the chosen O, and may lie on other atoms. A single hole counts as trapped if two atoms have at least 0.45 of its spin in r²SCAN, by Hirshfeld's moments. r²SCAN tends to spread a hole, and to distort the film too little about it. It may find none where a hybrid would, and the hybrids' single points may bind one too weakly. That, or a missed form, would make the correlation energy U too low. So a hole was also relaxed in HSE06 directly, with the metals pushed back from one O near the defect, and the spin set there. It began from r²SCAN's lowest minimum, or from the form with no hole, and r²SCAN's starts may include its result. In \"HSE06, relaxed\", levels and comparisons between sites take the lower of the two forms, unless that hole went over 4.2 Å away. Where it's over 0.1 eV the lower, those comparisons leave out the other methods' values that involve this charge, as a film's means always do. They leave out those values in every method where HSE06's hole didn't stay at the defect, and r²SCAN's lies over 0.2 eV above one that spread or went elsewhere. A formation energy has the Fermi level at the same method's conduction edge and has Kumagai and Oba's correction for a charge's images. A level (q/q′) is the Fermi level at which those charges' lowest forms tie. Unless they say otherwise, levels are counted from the same method's conduction edge in the perfect cell, with its atoms at rest, so a positive one is in the band. The valence edge is that cell's highest filled level, and a level under it means that the holes would rather be in the band. Two charges' forms may lie at different places, and what is calculated from both then includes the energy of that move. A site that has no such form, as one that traps nothing, has no value. Two sites that lead to one form count once. The methods share their sites, so they can agree on a difference that is only the sites' scatter. At 30 sites of ten such defects in three compositions, r²SCAN's search was repeated with up to twice the starts and other random shakes. Of their 55 forms, 51 kept their energy within 0.05 eV. The other four differed by 0.3 to 0.5 eV (20 to 35% of r²SCAN's mean gap), two each way, so a search can miss a lower form. In cells four times as large, relaxed again in r²SCAN at the lower cutoff and with no new search, 55 formation energies moved by 0.13 eV, and 39 levels by 0.12 (root mean squares; both about 9% of that gap). Those of charged added O, of two holes and of two trapped electrons moved by up to 0.5. One lone hole spread further there. At the same structures, 16 r²SCAN levels differed in VASP by 0.04 eV, and 47 formation energies by 0.08 (root mean squares; 3 and 6% of that gap). From each method's conduction edge, 27 two-electron levels of added O, and of N, F or Cl in an O's place, lay on average 0.60 eV higher in r²SCAN than in the RPA with G₀W₀'s edge, and 0.42 higher in HSE06 (20 and 14% of G₀W₀'s gap). DD-PBE0's and HISS's differed from the RPA's by 2 and 4% of it (root mean squares). No energy or level of this defect in an amorphous film was compared with a measurement, so those and their trends with composition are unchecked. We found no sound measured energy of a peroxide of In, Ga or Zn. In crystals, the enthalpies of making Li₂O₂, SrO₂ and BaO₂ from their metals' oxides and O₂ were compared with measured ones, at 298 K and with r²SCAN's harmonic modes. HSE06's were too high by 0.29 eV for each added O (a root mean square; 49% of their size), which misses our bar of 0.2 eV, DD-PBE0's by 49%, HISS's by 41% and r²SCAN's by 27%. HSE06's changes between metals were off by 17% of the measured changes, within our bar of 50%. In crystalline β-Ga₂O₃ a spin resonance is put down to a hole that traps itself on one O, though that is disputed. r²SCAN's search found none there, which is a miss. HSE06's direct relaxation was added after that, and so doesn't count, but traps one, with its level 0.14 eV (3% of the gap) over the valence edge. HSE06's gap of amorphous InGaZnO₄ is 21% under measured ones, and DD-PBE0's and HISS's are 8 to 9% over."], "members": [{"member": "In:Ga:Zn = 1:1:0, cooled at 10 K/ps", "note": "Over 8 of 8 sites, with a standard error of about 0.05.", "HSE06, relaxed": 0.82}, {"member": "In:Ga:Zn = 1:1:1, cooled at 10 K/ps", "note": "Over 8 of 8 sites, with a standard error of about 0.06.", "HSE06, relaxed": 0.52}, {"member": "In:Ga:Zn = 1:1:2, cooled at 30 K/ps", "note": "Over 8 of 8 sites, with a standard error of about 0.05.", "HSE06, relaxed": 0.56}, {"member": "In:Ga:Zn = 1:1:4, cooled at 10 K/ps", "note": "Over 6 of 6 sites, with a standard error of about 0.06.", "HSE06, relaxed": 0.41}]}, {"quantity": "the mean over sites of the correlation energy U, which is the second electron's level less the first's, in eV", "methods_and_checks": ["Plane-wave PAW DFT in our DFT code, in periodic amorphous cells of about 72 metal atoms that a learned potential quenched and r²SCAN relaxed. r²SCAN found the structures, and the hybrids are single points there. DD-PBE0 has 1/ε∞ of exact exchange, and HISS is a double range-separated hybrid. Each site is an O that was chosen for having the largest share of its cell's highest filled level in r²SCAN. \"HSE06, relaxed\" is no single point, but has each structure converged again in HSE06. At each charge DFT relaxed starting structures about the site. Where a first round of those gave a form of the wanted sort, with an even number of electrons, a learned potential proposed more. The lowest form of that sort was taken, which needn't be the lowest in the cell. Where hops were searched, it then settled, step by step, into any lower minimum that it reaches with its charge kept, either over less than 0.2 eV or, if that minimum is no hop away, by a way no higher than its lowest hop. The film wasn't annealed about it. No atom comes or goes, and charge 0 is the perfect film. At +2 two O are bonded, as a peroxide. The first starts lay within about 3.5 Å of the chosen O, and were followed wherever they relaxed to. At +1 one hole is trapped, within 4.2 Å of the chosen O, and may lie on other atoms. A single hole counts as trapped if two atoms have at least 0.45 of its spin in r²SCAN, by Hirshfeld's moments. r²SCAN tends to spread a hole, and to distort the film too little about it. It may find none where a hybrid would, and the hybrids' single points may bind one too weakly. That, or a missed form, would make the correlation energy U too low. So a hole was also relaxed in HSE06 directly, with the metals pushed back from one O near the defect, and the spin set there. It began from r²SCAN's lowest minimum, or from the form with no hole, and r²SCAN's starts may include its result. In \"HSE06, relaxed\", levels and comparisons between sites take the lower of the two forms, unless that hole went over 4.2 Å away. Where it's over 0.1 eV the lower, those comparisons leave out the other methods' values that involve this charge, as a film's means always do. They leave out those values in every method where HSE06's hole didn't stay at the defect, and r²SCAN's lies over 0.2 eV above one that spread or went elsewhere. A formation energy has the Fermi level at the same method's conduction edge and has Kumagai and Oba's correction for a charge's images. A level (q/q′) is the Fermi level at which those charges' lowest forms tie. Unless they say otherwise, levels are counted from the same method's conduction edge in the perfect cell, with its atoms at rest, so a positive one is in the band. The valence edge is that cell's highest filled level, and a level under it means that the holes would rather be in the band. Two charges' forms may lie at different places, and what is calculated from both then includes the energy of that move. A site that has no such form, as one that traps nothing, has no value. Two sites that lead to one form count once. The methods share their sites, so they can agree on a difference that is only the sites' scatter. At 30 sites of ten such defects in three compositions, r²SCAN's search was repeated with up to twice the starts and other random shakes. Of their 55 forms, 51 kept their energy within 0.05 eV. The other four differed by 0.3 to 0.5 eV (20 to 35% of r²SCAN's mean gap), two each way, so a search can miss a lower form. In cells four times as large, relaxed again in r²SCAN at the lower cutoff and with no new search, 55 formation energies moved by 0.13 eV, and 39 levels by 0.12 (root mean squares; both about 9% of that gap). Those of charged added O, of two holes and of two trapped electrons moved by up to 0.5. One lone hole spread further there. At the same structures, 16 r²SCAN levels differed in VASP by 0.04 eV, and 47 formation energies by 0.08 (root mean squares; 3 and 6% of that gap). From each method's conduction edge, 27 two-electron levels of added O, and of N, F or Cl in an O's place, lay on average 0.60 eV higher in r²SCAN than in the RPA with G₀W₀'s edge, and 0.42 higher in HSE06 (20 and 14% of G₀W₀'s gap). DD-PBE0's and HISS's differed from the RPA's by 2 and 4% of it (root mean squares). No energy or level of this defect in an amorphous film was compared with a measurement, so those and their trends with composition are unchecked. We found no sound measured energy of a peroxide of In, Ga or Zn. In crystals, the enthalpies of making Li₂O₂, SrO₂ and BaO₂ from their metals' oxides and O₂ were compared with measured ones, at 298 K and with r²SCAN's harmonic modes. HSE06's were too high by 0.29 eV for each added O (a root mean square; 49% of their size), which misses our bar of 0.2 eV, DD-PBE0's by 49%, HISS's by 41% and r²SCAN's by 27%. HSE06's changes between metals were off by 17% of the measured changes, within our bar of 50%. In crystalline β-Ga₂O₃ a spin resonance is put down to a hole that traps itself on one O, though that is disputed. r²SCAN's search found none there, which is a miss. HSE06's direct relaxation was added after that, and so doesn't count, but traps one, with its level 0.14 eV (3% of the gap) over the valence edge. HSE06's gap of amorphous InGaZnO₄ is 21% under measured ones, and DD-PBE0's and HISS's are 8 to 9% over."], "members": [{"member": "In:Ga:Zn = 1:1:0, cooled at 10 K/ps", "note": "Over 8 of 8 sites, with a standard error of about 0.12.", "HSE06, relaxed": -0.52}, {"member": "In:Ga:Zn = 1:1:1, cooled at 10 K/ps", "note": "Over 8 of 8 sites, with a standard error of about 0.07.", "HSE06, relaxed": -0.62}, {"member": "In:Ga:Zn = 1:1:2, cooled at 30 K/ps", "note": "Over 8 of 8 sites, with a standard error of about 0.11.", "HSE06, relaxed": -0.3}, {"member": "In:Ga:Zn = 1:1:4, cooled at 10 K/ps", "note": "Over 6 of 6 sites, with a standard error of about 0.13.", "HSE06, relaxed": -0.61}]}, {"quantity": "the mean over sites of the formation energy at charge +2, in eV", "methods_and_checks": ["Plane-wave PAW DFT in our DFT code, in periodic amorphous cells of about 72 metal atoms that a learned potential quenched and r²SCAN relaxed. r²SCAN found the structures, and the hybrids are single points there. DD-PBE0 has 1/ε∞ of exact exchange, and HISS is a double range-separated hybrid. Each site is an O that was chosen for having the largest share of its cell's highest filled level in r²SCAN. \"HSE06, relaxed\" is no single point, but has each structure converged again in HSE06. At each charge DFT relaxed starting structures about the site. Where a first round of those gave a form of the wanted sort, with an even number of electrons, a learned potential proposed more. The lowest form of that sort was taken, which needn't be the lowest in the cell. Where hops were searched, it then settled, step by step, into any lower minimum that it reaches with its charge kept, either over less than 0.2 eV or, if that minimum is no hop away, by a way no higher than its lowest hop. The film wasn't annealed about it. No atom comes or goes, and charge 0 is the perfect film. At +2 two O are bonded, as a peroxide. The first starts lay within about 3.5 Å of the chosen O, and were followed wherever they relaxed to. At +1 one hole is trapped, within 4.2 Å of the chosen O, and may lie on other atoms. A single hole counts as trapped if two atoms have at least 0.45 of its spin in r²SCAN, by Hirshfeld's moments. r²SCAN tends to spread a hole, and to distort the film too little about it. It may find none where a hybrid would, and the hybrids' single points may bind one too weakly. That, or a missed form, would make the correlation energy U too low. So a hole was also relaxed in HSE06 directly, with the metals pushed back from one O near the defect, and the spin set there. It began from r²SCAN's lowest minimum, or from the form with no hole, and r²SCAN's starts may include its result. In \"HSE06, relaxed\", levels and comparisons between sites take the lower of the two forms, unless that hole went over 4.2 Å away. Where it's over 0.1 eV the lower, those comparisons leave out the other methods' values that involve this charge, as a film's means always do. They leave out those values in every method where HSE06's hole didn't stay at the defect, and r²SCAN's lies over 0.2 eV above one that spread or went elsewhere. A formation energy has the Fermi level at the same method's conduction edge and has Kumagai and Oba's correction for a charge's images. A level (q/q′) is the Fermi level at which those charges' lowest forms tie. Unless they say otherwise, levels are counted from the same method's conduction edge in the perfect cell, with its atoms at rest, so a positive one is in the band. The valence edge is that cell's highest filled level, and a level under it means that the holes would rather be in the band. Two charges' forms may lie at different places, and what is calculated from both then includes the energy of that move. A site that has no such form, as one that traps nothing, has no value. Two sites that lead to one form count once. The methods share their sites, so they can agree on a difference that is only the sites' scatter. At 30 sites of ten such defects in three compositions, r²SCAN's search was repeated with up to twice the starts and other random shakes. Of their 55 forms, 51 kept their energy within 0.05 eV. The other four differed by 0.3 to 0.5 eV (20 to 35% of r²SCAN's mean gap), two each way, so a search can miss a lower form. In cells four times as large, relaxed again in r²SCAN at the lower cutoff and with no new search, 55 formation energies moved by 0.13 eV, and 39 levels by 0.12 (root mean squares; both about 9% of that gap). Those of charged added O, of two holes and of two trapped electrons moved by up to 0.5. One lone hole spread further there. At the same structures, 16 r²SCAN levels differed in VASP by 0.04 eV, and 47 formation energies by 0.08 (root mean squares; 3 and 6% of that gap). From each method's conduction edge, 27 two-electron levels of added O, and of N, F or Cl in an O's place, lay on average 0.60 eV higher in r²SCAN than in the RPA with G₀W₀'s edge, and 0.42 higher in HSE06 (20 and 14% of G₀W₀'s gap). DD-PBE0's and HISS's differed from the RPA's by 2 and 4% of it (root mean squares). No energy or level of this defect in an amorphous film was compared with a measurement, so those and their trends with composition are unchecked. We found no sound measured energy of a peroxide of In, Ga or Zn. In crystals, the enthalpies of making Li₂O₂, SrO₂ and BaO₂ from their metals' oxides and O₂ were compared with measured ones, at 298 K and with r²SCAN's harmonic modes. HSE06's were too high by 0.29 eV for each added O (a root mean square; 49% of their size), which misses our bar of 0.2 eV, DD-PBE0's by 49%, HISS's by 41% and r²SCAN's by 27%. HSE06's changes between metals were off by 17% of the measured changes, within our bar of 50%. In crystalline β-Ga₂O₃ a spin resonance is put down to a hole that traps itself on one O, though that is disputed. r²SCAN's search found none there, which is a miss. HSE06's direct relaxation was added after that, and so doesn't count, but traps one, with its level 0.14 eV (3% of the gap) over the valence edge. HSE06's gap of amorphous InGaZnO₄ is 21% under measured ones, and DD-PBE0's and HISS's are 8 to 9% over."], "members": [{"member": "In:Ga:Zn = 1:1:0, cooled at 10 K/ps", "note": "Over 8 of 8 sites, with a standard error of about 0.19.", "r²SCAN": 2.83, "HSE06": 3.19, "DD-PBE0": 4.02, "HISS": 4.17, "HSE06, relaxed": 3.25}, {"member": "In:Ga:Zn = 1:1:1, cooled at 10 K/ps", "note": "Over 8 of 8 sites, with a standard error of about 0.12.", "r²SCAN": 3.0, "HSE06": 3.37, "DD-PBE0": 4.2, "HISS": 4.3, "HSE06, relaxed": 3.42}, {"member": "In:Ga:Zn = 1:1:2, cooled at 30 K/ps", "note": "Over 8 of 8 sites, with a standard error of about 0.08.", "r²SCAN": 3.18, "HSE06": 3.61, "DD-PBE0": 4.48, "HISS": 4.57, "HSE06, relaxed": 3.66}, {"member": "In:Ga:Zn = 1:1:4, cooled at 10 K/ps", "note": "Over 6 of 6 sites, with a standard error of about 0.19.", "r²SCAN": 3.01, "HSE06": 3.4, "DD-PBE0": 4.19, "HISS": 4.25, "HSE06, relaxed": 3.43}], "agreement": {"margin": 0.27, "all methods": {"on_each_member's_sign": {"agree": 4, "disagree": 0}, "on_each_pair's_order": {"agree": 1, "disagree": 0, "too_close_to_tell": 5}}, "HSE06 against r²SCAN": {"on_each_member's_sign": {"agree": 4, "disagree": 0}, "on_each_pair's_order": {"agree": 1, "disagree": 0, "too_close_to_tell": 5}, "mean_difference": 0.387, "mean_absolute_difference_as_percent_of_the_mean_size": 12.9, "mean_absolute_difference_in_changes_between_members_as_percent_of_their_mean_size": null}, "DD-PBE0 against r²SCAN": {"on_each_member's_sign": {"agree": 4, "disagree": 0}, "on_each_pair's_order": {"agree": 1, "disagree": 0, "too_close_to_tell": 5}, "mean_difference": 1.22, "mean_absolute_difference_as_percent_of_the_mean_size": 40.5, "mean_absolute_difference_in_changes_between_members_as_percent_of_their_mean_size": null}, "HISS against r²SCAN": {"on_each_member's_sign": {"agree": 4, "disagree": 0}, "on_each_pair's_order": {"agree": 1, "disagree": 0, "too_close_to_tell": 5}, "mean_difference": 1.32, "mean_absolute_difference_as_percent_of_the_mean_size": 43.8, "mean_absolute_difference_in_changes_between_members_as_percent_of_their_mean_size": null}, "HSE06, relaxed against r²SCAN": {"on_each_member's_sign": {"agree": 4, "disagree": 0}, "on_each_pair's_order": {"agree": 1, "disagree": 0, "too_close_to_tell": 5}, "mean_difference": 0.435, "mean_absolute_difference_as_percent_of_the_mean_size": 14.5, "mean_absolute_difference_in_changes_between_members_as_percent_of_their_mean_size": null}}}, {"quantity": "the mean over sites of the formation energy at charge +1, in eV", "methods_and_checks": ["Plane-wave PAW DFT in our DFT code, in periodic amorphous cells of about 72 metal atoms that a learned potential quenched and r²SCAN relaxed. r²SCAN found the structures, and the hybrids are single points there. DD-PBE0 has 1/ε∞ of exact exchange, and HISS is a double range-separated hybrid. Each site is an O that was chosen for having the largest share of its cell's highest filled level in r²SCAN. \"HSE06, relaxed\" is no single point, but has each structure converged again in HSE06. At each charge DFT relaxed starting structures about the site. Where a first round of those gave a form of the wanted sort, with an even number of electrons, a learned potential proposed more. The lowest form of that sort was taken, which needn't be the lowest in the cell. Where hops were searched, it then settled, step by step, into any lower minimum that it reaches with its charge kept, either over less than 0.2 eV or, if that minimum is no hop away, by a way no higher than its lowest hop. The film wasn't annealed about it. No atom comes or goes, and charge 0 is the perfect film. At +2 two O are bonded, as a peroxide. The first starts lay within about 3.5 Å of the chosen O, and were followed wherever they relaxed to. At +1 one hole is trapped, within 4.2 Å of the chosen O, and may lie on other atoms. A single hole counts as trapped if two atoms have at least 0.45 of its spin in r²SCAN, by Hirshfeld's moments. r²SCAN tends to spread a hole, and to distort the film too little about it. It may find none where a hybrid would, and the hybrids' single points may bind one too weakly. That, or a missed form, would make the correlation energy U too low. So a hole was also relaxed in HSE06 directly, with the metals pushed back from one O near the defect, and the spin set there. It began from r²SCAN's lowest minimum, or from the form with no hole, and r²SCAN's starts may include its result. In \"HSE06, relaxed\", levels and comparisons between sites take the lower of the two forms, unless that hole went over 4.2 Å away. Where it's over 0.1 eV the lower, those comparisons leave out the other methods' values that involve this charge, as a film's means always do. They leave out those values in every method where HSE06's hole didn't stay at the defect, and r²SCAN's lies over 0.2 eV above one that spread or went elsewhere. A formation energy has the Fermi level at the same method's conduction edge and has Kumagai and Oba's correction for a charge's images. A level (q/q′) is the Fermi level at which those charges' lowest forms tie. Unless they say otherwise, levels are counted from the same method's conduction edge in the perfect cell, with its atoms at rest, so a positive one is in the band. The valence edge is that cell's highest filled level, and a level under it means that the holes would rather be in the band. Two charges' forms may lie at different places, and what is calculated from both then includes the energy of that move. A site that has no such form, as one that traps nothing, has no value. Two sites that lead to one form count once. The methods share their sites, so they can agree on a difference that is only the sites' scatter. At 30 sites of ten such defects in three compositions, r²SCAN's search was repeated with up to twice the starts and other random shakes. Of their 55 forms, 51 kept their energy within 0.05 eV. The other four differed by 0.3 to 0.5 eV (20 to 35% of r²SCAN's mean gap), two each way, so a search can miss a lower form. In cells four times as large, relaxed again in r²SCAN at the lower cutoff and with no new search, 55 formation energies moved by 0.13 eV, and 39 levels by 0.12 (root mean squares; both about 9% of that gap). Those of charged added O, of two holes and of two trapped electrons moved by up to 0.5. One lone hole spread further there. At the same structures, 16 r²SCAN levels differed in VASP by 0.04 eV, and 47 formation energies by 0.08 (root mean squares; 3 and 6% of that gap). From each method's conduction edge, 27 two-electron levels of added O, and of N, F or Cl in an O's place, lay on average 0.60 eV higher in r²SCAN than in the RPA with G₀W₀'s edge, and 0.42 higher in HSE06 (20 and 14% of G₀W₀'s gap). DD-PBE0's and HISS's differed from the RPA's by 2 and 4% of it (root mean squares). No energy or level of this defect in an amorphous film was compared with a measurement, so those and their trends with composition are unchecked. We found no sound measured energy of a peroxide of In, Ga or Zn. In crystals, the enthalpies of making Li₂O₂, SrO₂ and BaO₂ from their metals' oxides and O₂ were compared with measured ones, at 298 K and with r²SCAN's harmonic modes. HSE06's were too high by 0.29 eV for each added O (a root mean square; 49% of their size), which misses our bar of 0.2 eV, DD-PBE0's by 49%, HISS's by 41% and r²SCAN's by 27%. HSE06's changes between metals were off by 17% of the measured changes, within our bar of 50%. In crystalline β-Ga₂O₃ a spin resonance is put down to a hole that traps itself on one O, though that is disputed. r²SCAN's search found none there, which is a miss. HSE06's direct relaxation was added after that, and so doesn't count, but traps one, with its level 0.14 eV (3% of the gap) over the valence edge. HSE06's gap of amorphous InGaZnO₄ is 21% under measured ones, and DD-PBE0's and HISS's are 8 to 9% over."], "members": [{"member": "In:Ga:Zn = 1:1:0, cooled at 10 K/ps", "note": "Over 8 of 8 sites, with a standard error of about 0.07.", "HSE06, relaxed": 1.89}, {"member": "In:Ga:Zn = 1:1:1, cooled at 10 K/ps", "note": "Over 8 of 8 sites, with a standard error of about 0.07.", "HSE06, relaxed": 2.02}, {"member": "In:Ga:Zn = 1:1:2, cooled at 30 K/ps", "note": "Over 8 of 8 sites, with a standard error of about 0.05.", "HSE06, relaxed": 1.98}, {"member": "In:Ga:Zn = 1:1:4, cooled at 10 K/ps", "note": "Over 6 of 6 sites, with a standard error of about 0.05.", "HSE06, relaxed": 2.02}]}]}